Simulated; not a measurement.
{"formula": "Mg4GeSi", "space_group": "P4/mmm", "property": "large polarons", "method": {"name": "r²SCAN, by Fröhlich's model and Feynman's solution of it, from the band masses, the Born charges and the vibrations at Γ", "program": "dft", "known_error": "In our tests on six simple semiconductors and halides, the electrons' coupling lay within 20% of the value that follows from measurements in five (listed by Devreese, arXiv:cond-mat/0004497) and was half of it in CuCl (whose measured phonon we took from memory), and holes, edges of d or f bands and compounds of Pb, Bi or Po weren't tested."}, "notes": ["Masses are in electron masses, at the polar phonons' energy from each band edge, and α is the Fröhlich coupling. The model leaves out short-range forces, which can trap a carrier whatever its α."], "caution": "Some of these results are doubtful; see the notes after them.", "values": {"electron_frohlich_coupling": 0.252, "electron_polaron_binding_meV": 9.7, "electron_polaron_mass_m_e": 0.27, "hole_frohlich_coupling": 0.362, "hole_polaron_binding_meV": 14, "hole_polaron_mass_m_e": 0.39, "mean_longitudinal_polar_phonon_meV": 38}, "structure": {"cell": {"a": 4.491, "c": 6.352}, "sites": [["Mg", "4i", 0, 0.5, 0.2507], ["Ge", "1a", 0, 0, 0], ["Si", "1d", 0.5, 0.5, 0.5]], "relaxed_in": "r²SCAN", "starting_structure": "a calculated one from the Open Quantum Materials Database"}, "ground_state": {"method": "r²SCAN", "program": "dft", "energy_above_hull_meV_per_atom": 0, "magnetic_order": "none"}, "notes_on_the_results": {"notes": ["ε∞ is 12.92 and ε₀ is 19.7, and 1/ε∞ − 1/ε₀, as a mean over directions, is 0.0266. The longitudinal polar modes that screen most lie between 33 and 41 meV.", "Electrons, at M: the conductivity mass is 0.26, and α uses ⟨√m⟩² = 0.25. Summed over the polar modes, α is 0.25, and with a mean phonon of 38 meV the length √(ħ/2mω) is 19.9 Å. The polaron is bound by 9.7 meV, and its mass is 0.27. Another valley at Γ, 0.10 eV further from the gap, is left out.", "Holes, at Γ: the conductivity mass is 0.37, and α uses ⟨√m⟩² = 0.52, over 3 bands. Summed over the polar modes, α is 0.36, and with a mean phonon of 38 meV the length √(ħ/2mω) is 13.8 Å. The polaron is bound by 14.0 meV, and its mass is 0.39. By direction and band, the masses run from about 0.093 to 5.0 or more, so one mass stands for them only roughly.", "Each band within 0.12 eV of an edge is calculated out to 0.4 Å⁻¹ from it, and interpolated smoothly between the calculated directions. The conductivity mass is from the carriers' mean squared speed in those bands, by Boltzmann's weights. Their kT is set to two fifths of the phonons' energy, so that a parabolic band's current would be carried at that energy.", "For the coupling and the range of masses, a band is taken as a parabola in each direction, which understates α and the polaron's mass where it flattens further out. Where it doesn't reach the phonons' energy, the parabola is fitted where it comes nearest to that, and is rough. In the coupling, a split-off band counts by its Boltzmann factor at 300 K, or is left out if it's over 0.04 eV away and flat in some direction. A polaron's mass is the conductivity mass times the factor that Feynman's whole solution gives for the ellipsoid that best fits its band.", "With so narrow a calculated gap, ε∞ and a light band's mass can be far off, and the polarons' values with them.", "The remaining notes are on the crystal's structure and ground state.", "In r²SCAN, a gap as narrow as this crystal's is often half the real one, or less."]}, "run_times": {"this_property": ["r²SCAN DFPT Γ-point phonons, permittivity and Born charges with their ground state (6 atoms, 294 k-points, further k-points of its own for the field's response): 49 s on 16 vCPUs (Intel Xeon).", "r²SCAN single point with band energies, 4 runs (6 atoms, 245 k-points): from 5 s (bands at 3 k-points) to 6 s (bands at 49 k-points) on 4 vCPUs (AMD EPYC), summing to 22 s.", "r²SCAN single point with band energies (6 atoms, 245 k-points, bands at 169 k-points): 8 s on 4 vCPUs (Intel Xeon).", "Together these used 15 vCPU-minutes."]}}